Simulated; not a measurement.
{"reaction": "NbCl5(SMe2) → NbCl5 + Me2S", "what": "Loss of SMe2 from pentachloro(dimethyl sulfide)niobium as a neutral molecule, in the gas", "ligands": {"SMe2": "dimethyl sulfide"}, "about": "Each species is calculated as one uncharged molecule in vacuum, in its lowest form found, whatever its form in a real solid, liquid or vapour. Molecules are chosen to fill series, and some have never been made.", "series": ["Loss of SMe2 from MCl5(SMe2) as a neutral molecule, in the gas", "Loss of L from NbCl5L as a neutral molecule, in the gas"], "method": {"program": "The DFT code, in Gaussian basis sets, with all electrons and scalar relativity (X2C).", "structures": "Shapes, conformers and spins were searched with the learned potential OrbMol-v2. The lowest few of each spin were then relaxed in PBE0-D3(BJ), which also gave the harmonic vibrations. That used x2c-TZVPPall on C and H, and the energies' basis on other atoms.", "energies": "Single points on those structures, each with a search for lower electronic states, in x2c-TZVPPall (quadruple zeta from K on) with added diffuse functions, and with no counterpoise correction. Open shells are unrestricted, and so is a singlet where that lowers it. Each species has the spin that is lowest in ωB97M-V, which is the main method. ωB97M(2) is a double hybrid.", "CCSD(T)": "On restricted Hartree–Fock orbitals, in x2c-TZVPPall, plus MP2's change on going to x2c-QZVPPall with added diffuse functions. Hf to Hg instead have cc-pwCVTZ-PP and cc-pwCVQZ-PP, with core potentials. The valence is correlated, with any shells just under it, and the rest is frozen. It isn't extrapolated to a complete basis.", "thermal_terms": "An ideal gas at 1 bar, of rigid rotors with PBE0-D3(BJ)'s unscaled harmonic vibrations. The entropy of modes under about 100 cm⁻¹ is damped by Grimme's formula. Only one conformer counts, so entropies and free energies of floppy molecules are rough. All the methods share these terms, and the spin–orbit shift.", "charges_and_bond_orders": "Intrinsic charges and spin populations come from the DFT code's own form of intrinsic atomic orbitals, and bond orders are Wiberg–Mayer indices in similar orbitals.", "spin_orbit_coupling": "Its shift is that of self-consistent two-component PBE0, in a triple-zeta basis with spin–orbit core potentials on heavy atoms. A light degenerate radical has its first-order lowering instead, and a free F, Cl or Br atom has its hydride's shift plus that lowering (an atom's from the DFT code's built-in PBE atom)."}, "check_against_measurements": "This reaction counts as unchecked, as the check had too few cases like it. On 25 measured binding enthalpies of neutral ligands (mostly CO on transition metals, and amines and ethers on group 13), ωB97M-V is off by a mean of 13 kJ/mol (12%), and misses the marks that were set beforehand.", "check_of_the_search": "Of 139 random reactions that were searched again, with 2.5 times the effort and other random starts, 0 of 263 species and 2 of 32 saddles came out over 4 kJ/mol lower. The largest fall in a barrier was 41 kJ/mol (13%). The reaction enthalpies moved by a mean of 0.1 kJ/mol (0.04%). That leaves out 1 whose repeat hadn't ended.", "products_less_reactants": {"enthalpy_at_298_K_kJ_per_mol": {"ωB97M-V": 83.5, "PBE0-D3(BJ)": 85.7, "r²SCAN-D4": 80.6, "ωB97M(2)": 88.8, "CCSD(T)": 86.4}, "agreement": "The 5 values agree on its sign. They span 8 kJ/mol, or 10% of ωB97M-V's.", "its_parts_kJ_per_mol": {"ωB97M-V electronic energy": 90.1, "spin–orbit shift": -0.1, "PBE0-D3(BJ) zero-point energy": -6.0, "heating to 298 K": -0.5}, "PBE0-D3(BJ)_entropy_at_298_K_J_per_mol_K": 162, "ωB97M-V_Gibbs_energy_at_1_bar_kJ_per_mol": {"298 K": 35, "500 K": 2, "700 K": -30}, "D3(BJ)_dispersion's_part_of_PBE0's_value_kJ_per_mol": 27.7}, "the_broken_bond_in_PBE0-D3(BJ)": {"ligand": "SMe2", "distances_Å": {"Nb–S": 2.752}, "bond_order": 0.38, "relaxed_force_constant_N_per_m": 63, "ligand's_intrinsic_charge_e": 0.26, "ligand's_Bader_charge_e": 0.16, "electronic_energy_to_part_the_unrelaxed_fragments_kJ_per_mol": 126, "their_relaxation_afterwards_kJ_per_mol": {"the rest": -32, "the ligand": -2}}, "ceilings_on_the_rate": {"method": "A rough ceiling, as no path was searched: the equilibrium constant, times the rate at which the two products would rejoin if every collision of hard spheres 5 Å across did so, and at most kT/h. A barrier to rejoining, a change of spin or the need to line up makes the real rate lower, perhaps by powers of ten. It's the forward rate alone, in the high-pressure limit, so a small molecule at a reactor's pressure can be far slower, and a surface far faster. The rates aren't checked against measurements, and an error of 10 kJ/mol changes one 8-fold at 300 °C. The methods share their entropies, whose error can be tenfold too, and isn't in the spread.", "200 °C": {"log10_of_the_rate_per_s": {"ωB97M-V": 9.0, "PBE0-D3(BJ)": 8.8, "r²SCAN-D4": 9.4, "ωB97M(2)": 8.5, "CCSD(T)": 8.7}, "spread_across_methods_in_powers_of_ten": 0.9, "in_ωB97M-V": {"set_by": "the products' parting", "ΔH_kJ_per_mol": 81, "log10_of_the_prefactor_of_exp(−ΔH/RT)_per_s": 18.0}}, "300 °C": {"log10_of_the_rate_per_s": {"ωB97M-V": 10.6, "PBE0-D3(BJ)": 10.4, "r²SCAN-D4": 10.9, "ωB97M(2)": 10.1, "CCSD(T)": 10.3}, "spread_across_methods_in_powers_of_ten": 0.7, "in_ωB97M-V": {"set_by": "the products' parting", "ΔH_kJ_per_mol": 79, "log10_of_the_prefactor_of_exp(−ΔH/RT)_per_s": 17.8}}, "400 °C": {"log10_of_the_rate_per_s": {"ωB97M-V": 11.7, "PBE0-D3(BJ)": 11.5, "r²SCAN-D4": 11.9, "ωB97M(2)": 11.3, "CCSD(T)": 11.5}, "spread_across_methods_in_powers_of_ten": 0.6, "in_ωB97M-V": {"set_by": "the products' parting", "ΔH_kJ_per_mol": 78, "log10_of_the_prefactor_of_exp(−ΔH/RT)_per_s": 17.7}}}, "species": [{"species": "NbCl5(SMe2)", "name": "pentachloro(dimethyl sulfide)niobium", "formula": "C2H6Cl5NbS", "spin": "singlet", "starts_relaxed": {"by the learned potential": 40, "by DFT, until clearly higher": 3}, "in_PBE0-D3(BJ)": {"bonds_to_the_centre": [{"ligand": "Cl", "count": 2, "distances_Å": {"Nb–Cl": 2.323}, "bond_order": 0.92, "relaxed_force_constant_N_per_m": 198, "ligand's_intrinsic_charge_e": -0.32}, {"ligand": "Cl", "count": 1, "distances_Å": {"Nb–Cl": 2.338}, "bond_order": 0.88, "relaxed_force_constant_N_per_m": 183, "ligand's_intrinsic_charge_e": -0.34}, {"ligand": "Cl", "count": 1, "distances_Å": {"Nb–Cl": 2.263}, "bond_order": 1.05, "relaxed_force_constant_N_per_m": 255, "ligand's_intrinsic_charge_e": -0.23}, {"ligand": "Cl", "count": 1, "distances_Å": {"Nb–Cl": 2.311}, "bond_order": 0.95, "relaxed_force_constant_N_per_m": 208, "ligand's_intrinsic_charge_e": -0.29}, {"ligand": "SMe2", "count": 1, "distances_Å": {"Nb–S": 2.752}, "bond_order": 0.38, "relaxed_force_constant_N_per_m": 63, "ligand's_intrinsic_charge_e": 0.26}], "angles_degrees": {"Cl–Nb–Cl": [89, 96, 98, 99, 164], "Cl–Nb–S": [82, 178]}, "centre's_charge_e": {"intrinsic": 1.24, "Bader": 2.44}, "dipole_moment_D": 4.55, "highest_filled_level_eV": -8.05, "orbital_gap_eV": 4.26, "zero_point_energy_kJ_per_mol": 222.5, "entropy_at_298_K_J_per_mol_K": 515, "strongest_harmonic_infrared_bands_[cm⁻¹,km/mol]": [[370, 50], [386, 360], [413, 156], [1459, 23], [3067, 16]], "atoms_Å": "Nb 0.000 0.000 0.000; Cl 2.075 -0.854 -0.602; Cl -0.928 -2.122 -0.324; Cl -2.139 0.907 -0.035; Cl 0.231 -0.170 2.245; Cl 0.850 2.128 -0.304; C -2.022 -0.286 -3.094; S -0.317 0.138 -2.731; C 0.488 -1.302 -3.437; H -2.308 -1.191 -2.560; H -2.643 0.545 -2.771; H -2.117 -0.422 -4.170; H 0.189 -2.202 -2.902; H 1.561 -1.156 -3.346; H 0.212 -1.364 -4.489"}}, {"species": "NbCl5", "name": "niobium pentachloride", "formula": "Cl5Nb", "spin": "singlet", "starts_relaxed": {"by the learned potential": 16, "by DFT, until clearly higher": 3}, "in_PBE0-D3(BJ)": {"bonds_to_the_centre": [{"ligand": "Cl", "count": 3, "distances_Å": {"Nb–Cl": 2.263}, "bond_order": 1.06, "relaxed_force_constant_N_per_m": 229, "ligand's_intrinsic_charge_e": -0.23}, {"ligand": "Cl", "count": 2, "distances_Å": {"Nb–Cl": 2.312}, "bond_order": 0.95, "relaxed_force_constant_N_per_m": 216, "ligand's_intrinsic_charge_e": -0.3}], "angles_degrees": {"Cl–Nb–Cl": [90, 120, 180]}, "centre's_charge_e": {"intrinsic": 1.28, "Bader": 2.43}, "dipole_moment_D": 0.0, "highest_filled_level_eV": -9.15, "orbital_gap_eV": 4.86, "zero_point_energy_kJ_per_mol": 17.7, "entropy_at_298_K_J_per_mol_K": 394, "strongest_harmonic_infrared_bands_[cm⁻¹,km/mol]": [[146, 7], [176, 6], [404, 246], [438, 264]], "atoms_Å": "Nb 0.000 0.000 0.000; Cl -1.418 -1.744 0.259; Cl -1.399 1.328 1.274; Cl 1.399 -1.327 -1.276; Cl -0.253 1.413 -1.749; Cl 1.671 0.332 1.489"}}, {"species": "Me2S", "name": "dimethyl sulfide", "formula": "C2H6S", "smiles": "CSC", "spin": "singlet"}], "run_times": ["search over shapes, conformers and spins, with the learned potential OrbMol-v2, 3 runs (6 to 15 atoms): 14 to 114 s each on 4 vCPUs (AMD EPYC).", "PBE0-D3(BJ) relaxations and vibrations, in the DFT code (15 atoms): 506 s on 8 vCPUs (AMD EPYC).", "single points in four functionals, with PBE0's charges and bond orders, in the DFT code (15 atoms): 198 s on 8 vCPUs (AMD EPYC).", "PBE0-D3(BJ) relaxations and vibrations, in the DFT code, 2 runs (6 to 9 atoms): 12 to 376 s each on 4 vCPUs (AMD EPYC).", "single points in four functionals, with PBE0's charges and bond orders, in the DFT code, 2 runs (6 to 9 atoms): 29 to 69 s each on 4 vCPUs (AMD EPYC).", "PBE0 single points without and with spin–orbit coupling, in the DFT code (15 atoms): 41 s on 8 vCPUs (AMD EPYC).", "CCSD(T) in a triple-zeta basis, and MP2 in a quadruple-zeta one, in the DFT code (15 atoms): 525 s on 32 vCPUs (Intel Xeon).", "PBE0 single points without and with spin–orbit coupling, in the DFT code, 2 runs (6 to 9 atoms): 4 to 12 s each on 4 vCPUs (AMD EPYC).", "CCSD(T) in a triple-zeta basis, and MP2 in a quadruple-zeta one, in the DFT code (6 atoms): 39 s on 16 vCPUs (AMD EPYC).", "CCSD(T) in a triple-zeta basis, and MP2 in a quadruple-zeta one, in the DFT code (9 atoms): 10 s on 8 vCPUs (AMD EPYC).", "PBE0-D3(BJ) single points of the two unrelaxed fragments, in the DFT code (6 atoms): 13 s on 8 vCPUs (AMD EPYC)."]}